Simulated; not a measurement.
{"formula": "YSc2Sb", "space_group": "Cmcm", "property": "plasma frequency and Fermi velocity", "method": {"name": "r²SCAN+rVV10", "program": "The DFT code and BoltzTraP2 26.3.1", "known_error": "In our tests on 28 metals, its plasma frequencies missed the measured ones by 13% in the median and were mostly too high, most of all in the magnets Fe and FeSn, at 1.7 and 2.6 times the measured."}, "notes": ["BoltzTraP2 interpolated the bands from 243 irreducible k-points. The sums over the Fermi surface are at 300 K, without spin–orbit coupling. The plasma frequency is Drude's, unscreened. All electrons are taken to have one mean free path λ, which isn't calculated. Correlations that make electrons heavier are left out.", "These are the figures of the magnetic order that is given, and can change much with that order."], "caution": "The crystal's structure or ground state is in some doubt; see the notes after the results.", "values": {"plasma_frequency_eV": 1.74, "rms_fermi_velocity_1e5_m_per_s": 1.79, "resistivity_times_mean_free_path_1e-16_ohm_m2": 33.5, "lowest_plasma_frequency_eV": 0.99, "highest_plasma_frequency_eV": 2.37, "resistivity_times_mean_free_path_along_best_axis_1e-16_ohm_m2": 19.7, "resistivity_times_mean_free_path_along_worst_axis_1e-16_ohm_m2": 66.6}, "structure": {"cell": {"a": 4.063, "b": 11.573, "c": 8.802}, "sites": [["Y", "4c", 0, 0.0543, 0.25], ["Sc", "8f", 0, 0.3639, 0.0487], ["Sb", "4c", 0, 0.7626, 0.25]], "relaxed_in": "r²SCAN+rVV10", "starting_structure": "a calculated one from the Alexandria database"}, "ground_state": {"method": "r²SCAN+rVV10", "program": "dft", "energy_above_hull_meV_per_atom": 87, "magnetic_order": "antiferromagnetic", "kind_of_order_is_decided_in_this_method": false}, "notes_on_the_results": {"notes": ["The plasma frequency is 2.37 eV along a, 1.57 along c and 0.99 along b, with a root mean square of 1.74. On their own k-mesh, these sums have 0.93 states per eV and atom at the Fermi level.", "The resistivity times λ is 19.7 × 10⁻¹⁶ Ω m² along a, 42.2 along c and 66.6 along b, with a harmonic mean of 33.5.", "The remaining notes are on the crystal's structure and ground state.", "Another structure of this formula, one from Alexandria in space group Cmcm too but with its atoms arranged differently, lies 68 meV per atom below the crystal.", "The magnetic order is undecided, since the lowest states are too close to rank with confidence. DFT often gives a metal weak moments that the real one lacks, so this one's may not be real."]}, "run_times": {"this_property": ["r²SCAN+rVV10 single point with band energies, 5 runs (16 atoms, 216 k-points, spin-polarised): from 54 s (bands at 46 k-points) to 2.2 min (bands at 320 k-points) on 16 vCPUs, summing to 6.7 min.", "BoltzTraP2, band interpolation and Boltzmann transport, 3 runs (16 atoms, 24 bands): from 3 s (46 irreducible k-points) to 5 s (105 irreducible k-points) on 4 vCPUs (AMD EPYC), summing to 12 s.", "Together these used 1.8 vCPU-hours."]}}